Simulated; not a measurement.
{"material": "amorphous Hf₅₈Ta₃₀Si₁₂ oxide", "nominal_atomic_percent": {"Hf": 18.41, "O": 68.25, "Si": 3.81, "Ta": 9.52}, "how_its_cells_were_made": "The learned potential PET-MAD-S 1.6 cooled 6 melts of about 104 atoms (starting temperature 3900 to 4500 K) at 87 to 99 K/ps, with its pressure corrected to DFT's, to 45% of their starting temperature, and then to 300 K in a few ps. VASP, in r²SCAN+rVV10 without spin, then relaxed each glass's atoms and volume at 0 K. Springs kept the hot anions from pairing. So fast a quench leaves more disorder than a real glass has, and the composition may really crystallise or unmix.", "cell": "Number 6 of 6. One cell's values scatter about the glass's.", "atoms_in_the_cell": {"Hf": 19, "O": 69, "Si": 3, "Ta": 10}, "structure": {"method": "A learned potential's quench, last relaxed in r²SCAN+rVV10 by our DFT code.", "cubic_cell_side_angstrom": 11.161, "positions_angstrom": {"Hf": [[8.56, 5.74, 10.29], [4.58, 6.04, 7.03], [10.92, 3.36, 0.58], [9.12, 7.97, 4.55], [7.14, 8.72, 10.79], [0.98, 7.79, 6.81], [2.48, 6.22, 1.12], [10.24, 7.82, 0.87], [10.73, 0.95, 3.76], [5.35, 6.77, 1.53], [3.66, 9.89, 0.61], [0.38, 10.19, 9.53], [1.44, 0.22, 6.22], [8.08, 2.51, 10.16], [9.16, 7.84, 8.0], [6.52, 9.37, 6.92], [3.7, 8.83, 5.6], [2.51, 1.42, 9.74], [4.59, 0.6, 6.51]], "O": [[8.98, 6.32, 1.39], [1.14, 4.48, 4.64], [10.5, 0.95, 6.1], [2.19, 9.93, 2.11], [6.73, 6.85, 10.95], [10.42, 7.36, 5.98], [8.63, 5.98, 8.35], [7.15, 4.29, 10.44], [4.05, 0.74, 8.52], [9.48, 3.57, 5.47], [6.04, 10.69, 5.15], [5.37, 2.04, 3.42], [8.87, 2.24, 8.32], [9.09, 7.8, 10.17], [3.53, 3.17, 9.79], [8.55, 6.22, 4.06], [5.16, 5.21, 5.38], [2.97, 2.41, 2.02], [5.37, 9.83, 10.35], [1.25, 4.53, 1.68], [2.96, 7.22, 6.76], [3.34, 3.38, 4.48], [3.05, 4.64, 7.06], [0.96, 2.32, 10.71], [1.88, 8.11, 4.61], [3.23, 10.91, 5.25], [10.09, 10.84, 10.55], [10.31, 8.47, 2.99], [4.43, 5.38, 0.24], [4.17, 0.85, 11.04], [6.67, 5.53, 2.35], [5.61, 2.94, 0.75], [7.45, 0.43, 10.59], [9.03, 4.1, 2.73], [8.69, 9.24, 0.91], [3.77, 6.06, 2.58], [0.34, 6.65, 8.36], [0.54, 8.29, 10.47], [10.77, 6.01, 10.91], [0.5, 3.34, 7.29], [9.24, 1.98, 0.67], [5.29, 5.23, 8.68], [5.5, 7.73, 6.35], [10.78, 9.11, 8.01], [1.01, 7.49, 1.81], [10.36, 11.02, 2.15], [7.36, 8.77, 8.66], [6.1, 2.32, 9.45], [0.46, 10.39, 4.49], [6.08, 8.7, 1.53], [3.63, 7.93, 0.67], [1.86, 9.55, 6.83], [8.91, 1.67, 3.85], [2.75, 1.8, 6.68], [4.68, 8.77, 3.81], [6.43, 0.11, 7.82], [7.18, 3.68, 4.43], [0.15, 2.43, 2.44], [2.17, 10.6, 10.5], [8.32, 8.7, 6.3], [4.72, 10.93, 2.08], [2.13, 6.1, 10.27], [9.59, 3.92, 10.33], [5.45, 2.44, 6.28], [1.23, 1.88, 4.58], [7.36, 0.01, 2.16], [1.1, 0.57, 8.34], [4.52, 9.8, 7.15], [7.59, 8.94, 3.75]], "Si": [[8.24, 5.55, 2.63], [0.72, 6.71, 9.91], [8.65, 3.23, 4.08]], "Ta": [[4.66, 1.72, 1.72], [5.69, 0.44, 9.54], [8.87, 0.05, 1.02], [1.07, 8.98, 3.2], [5.34, 3.44, 4.79], [10.04, 2.54, 6.92], [6.11, 9.94, 3.29], [1.71, 3.36, 3.18], [2.06, 3.51, 6.1], [5.1, 4.11, 10.19]]}}, "density": {"method": "The volume that VASP's r²SCAN+rVV10 gave after the learned potential's quench.", "known_error": "It was 4% from the measured density (root mean square) in 45 oxide glasses and dense films.", "g_per_cm3": 7.63}, "thermal_conductivity": {"method": "Calculated by the harmonic theory of Allen and Feldman, in r²SCAN+rVV10 without spin, by our plane-wave PAW DFT code. That relaxed the cell's atoms again at its volume, to 0.003 eV/Å, and found its force constants by perturbation theory, at 500 eV and Γ. They were interpolated to 4×4×4 wavevectors, with the long-ranged forces of the Born charges. A mode's diffusivity sums its couplings to the others by the heat flux, and we gave that sum's delta function a Gaussian's standard deviation of 1.1 meV, which is four spacings of the lower half of the modes. The modes have Bose–Einstein statistics, and the structure is frozen at every temperature. Anharmonicity, the long free paths of sound waves, any electrons' heat and a film's interfaces are left out.", "known_error": "It usually reads low, and it failed its check on films. For about 55 bulk oxide glasses at room temperature, it gave a median 0.8 of the measured value, and 0.65 to 1.1 for eight in ten. About a quarter of those were measured as diffusivities, which we multiplied by our own heat capacities. For 19 oxide and nitride films the median was 0.8 too, but that range was 0.5 to 1.6, and it predicted the changes between one laboratory's films no better than assuming none. In–Zn and In–Ga–Zn oxides read 0.45 to 0.75, and no oxide of Hf or Zr could be checked. Other temperatures are nearly unchecked, and the cold values can be much lower still, as Si₃N₄'s was at 100 K.", "at_300_k_w_per_m_k": 0.667, "along_x_y_and_z_at_300_k_w_per_m_k": [0.738, 0.6, 0.662], "by_temperature_w_per_m_k": {"100 K": 0.344, "150 K": 0.461, "200 K": 0.55, "250 K": 0.617, "300 K": 0.667, "400 K": 0.732, "500 K": 0.769, "600 K": 0.792}}, "dielectric_response": {"method": "Perturbation theory in r²SCAN+rVV10 by our DFT code, on a shifted 2×2×2 mesh, with the ions' part from the harmonic modes at Γ. One soft mode can dominate that part in a cell.", "known_error": "These weren't themselves checked against measurements. In 356 oxide cells both constants were a median 2% above those of a method in VASP, whose static constant erred by about 25% against measured oxides. That one was 1.6 to 1.8 times too high for five of nine films with much La or Zr, and only 0.4 to 0.6 of the four highest measured constants, those of Nb₂O₅, SrTa₂O₆, LaLuO₃ and a bismuth borate.", "electronic_dielectric_constant": 3.88, "static_dielectric_constant": 14.4, "mean_born_charges_e": {"Hf": 4.88, "O": -2.34, "Si": 3.66, "Ta": 5.76}}, "run_times": ["r²SCAN+rVV10 relaxation, perturbation theory with a field and Allen–Feldman sums in our DFT code (101 atoms): 807 s on 16 vCPUs (AMD EPYC)."]}